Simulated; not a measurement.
{"formula": "Cs3Ca2NpTe6", "space_group": "C2/m", "property": "a calculation that gave no result", "of": {"calculation": "relaxation and ground state"}, "method": {"name": "r²SCAN+rVV10", "program": "dft"}, "structure": {"left_out_as_possibly_compressed": true, "relaxed_in": null, "starting_structure": "a calculated one from the Alexandria database"}, "notes_on_the_results": {"notes": ["The electrons settled in another state when the bands were calculated."]}, "run_times": {"relaxation_and_ground_state": ["The learned potential PET-OMat, first guess at the structure, which DFT may not use (12 atoms): 13 s on 4 vCPUs (AMD EPYC).", "r²SCAN+rVV10 single point (12 atoms, 3×3×3 k-mesh, spin-polarised): 11 min on 4 vCPUs (Intel Xeon).", "r²SCAN+rVV10 single point, 11 runs (spin-polarised): from 23 s (12 atoms, 48 k-points, light settings) to 3.2 min (24 atoms, 32 k-points, light settings) on 16 vCPUs (Intel Xeon), summing to 17 min.", "r²SCAN+rVV10 relaxation, 6 runs (spin-polarised): from 3.2 min (12 atoms, 100 k-points, 2 steps) to 19 min (24 atoms, 48 k-points, 6 steps) on 16 vCPUs (Intel Xeon), summing to 58 min.", "r²SCAN+rVV10 single point with band energies, 4 runs (24 atoms, 48 k-points, bands at 98 k-points, spin-polarised): 7.7 to 12 min each on 16 vCPUs (Intel Xeon), summing to 38 min.", "r²SCAN+rVV10 single point with band energies (24 atoms, 48 k-points, bands at 98 k-points, spin-polarised): 10 min on 32 vCPUs (Intel Xeon).", "Together these used 36 vCPU-hours."]}}